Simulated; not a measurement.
{"material": "amorphous SiO₂/largely crystalline HfO₂ with an oxide layer of 75% Dy and 25% Zr", "family": "dipole layers between amorphous silica and largely crystalline hafnia", "design": {"dopant": "Dy", "codopant": "Zr", "share": 25}, "added_cations_1e14_per_cm2": {"Dy": 5.44, "Zr": 1.81}, "method": "Learned potentials made this structure. NEP89 quenched the two films, and PET-MAD relaxed them, and then, with every mass set to 25 u, melted the middle of the stack at 5000 K, held it at 3200 K for 4.5 ps, cooled it to 1400 K in 9 ps and then to 100 K, and relaxed it. r²SCAN in our DFT code at 500 eV (PAW, Γ point, dipole correction) then relaxed it for up to 12 steps, towards 0.12 eV/Å. Atoms tagged 0 stayed where the potentials put them, and those tagged 2 moved as one body. The undoped stacks' and crystalline oxides' values were calculated beforehand in our DFT code, with the same PAW files. A threshold shift is the vacuum step of a blank, which is the same stack with a layer of HfO₂, less this stack's. The learned potential is poor for open 4f shells, so it melted Y in place of Dy, and only the DFT relaxation tells the two apart. There Dy is trivalent, with its 4f electrons held in the core, so their levels are left out of the gap.", "check_against_measurements": "This method missed its check: for six elements, differences between mean shifts were 0.32 V off, where 0.25 was allowed and predicting no change gives 0.44. That supports a large change's direction, and not its size. The other quantities are unchecked. Measured with Dy alone, in other stacks: about −0.25 V from a 1 nm cap, of which an unknown share reached the interface (Van Elshocht et al., Journal of Vacuum Science and Technology B 27, 209, 2009). No measured shift was compared for Zr.", "limits": "There is no silicon channel, gate metal or fixed charge, and the layer was put at the interface by hand. The potentials have no explicit long-range electrostatics. PET-MAD's energies favour large dipoles more than r²SCAN's do, so it probably exaggerates differences between layers. The slab's free faces can set its gap. The melt's height is fixed by an assumed volume for each oxide, which the added thickness mostly repeats.", "note": "This is one small glass. Its step scatters from glass to glass by 0.6 to 1.2 V, depending on the layer, so only the mean of many is a prediction. A state's shares are as our DFT code divides it among the atoms, and another division would give other shares.", "caution": "Some of these results are doubtful; see the notes after them.", "zero_of_the_shifts": "The blank only adds HfO₂ to HfO₂, which should shift nothing, yet its vacuum step lies 0.26 ± 0.05 V from that of the stack with no layer, for an unknown cause. So the zero of these shifts is unsure by about that much, and those from the blank were mostly more negative than the measured ones.", "threshold_shift_of_all_cells_V": {"mean": -0.361, "standard_error": 0.074, "cells": 127, "mean_from_the_stack_with_no_layer": -0.1}, "r2SCAN": {"vacuum_step_hafnia_less_silica_eV": -1.017, "slab_gap_eV": 4.265, "highest_filled_state_shares": {"O": 0.92, "Si": 0.0, "Hf": 0.04, "Zr": 0.01, "Dy": 0.03}, "lowest_empty_state_shares": {"O": 0.4, "Si": 0.0, "Hf": 0.6, "Zr": 0.0, "Dy": 0.0}, "threshold_shift_V": -0.813, "largest_force_left_eV_per_angstrom": 0.097, "dopants": {"Dy": {"effective_coordination_number": 5.0, "oxygen_bond_angstrom": 2.28, "share_of_its_oxygens_on_Si": 0.48, "share_of_its_oxygens_on_Hf": 0.48}, "Zr": {"effective_coordination_number": 4.34, "oxygen_bond_angstrom": 2.024, "share_of_its_oxygens_on_Si": 0.33, "share_of_its_oxygens_on_Hf": 0.56}}, "Si_O_Si_bridges": 43, "oxygens_on_one_Si": 11, "O_O_bonds": 0}, "structure_from_the_learned_potentials": {"cell_angstrom": [10.5, 10.5, 29.0], "elements": "O O Si O O Si O O O O Si Si O Si O O Si Si Si O Si O O O Si Si O O O O Si Si O O O O Si O O O O O Si O Si Si O Si O O O O Si O O O O O O O O Si O Si Si Si O O Si O O O O O Hf O O O O O O Hf Hf Hf Hf O Hf Hf O O O O O O O Hf O Hf O O O O O O Hf O Hf Hf O O Hf O Hf O O O O O Hf Hf Hf O O Hf O O O Hf O O O Hf Hf O O Hf O O O O Hf Hf O O Zr O Dy Dy Dy Dy O O O O O Zr O O Dy Dy O O O O O", "tags": "100111001101111001110010100101000110100000010100001100010110011111110101211221212111122111112222212112211222112221221111111122221112212212112222111111111111111111111", "positions_angstrom": [[1.287, 6.276, 14.331], [4.109, 6.675, 7.27], [1.584, 4.051, 7.793], [6.231, 10.317, 11.846], [2.953, 7.621, 12.654], [2.439, 4.92, 10.717], [2.352, 7.379, 5.517], [8.678, 5.124, 7.41], [3.614, 1.351, 10.306], [8.888, 3.405, 9.493], [1.629, 8.667, 6.238], [1.564, 6.851, 12.844], [1.282, 10.131, 12.529], [1.62, 9.268, 9.244], [6.027, 0.899, 14.268], [1.655, 8.47, 7.864], [7.398, 9.168, 8.326], [2.406, 10.426, 13.692], [7.772, 0.01, 11.204], [7.992, 6.315, 14.236], [3.836, 0.393, 6.095], [2.869, 3.189, 7.325], [5.534, 7.856, 14.121], [0.127, 3.354, 7.629], [7.204, 7.795, 14.032], [7.943, 5.652, 6.046], [7.91, 9.407, 5.226], [0.519, 8.845, 10.336], [6.96, 10.434, 7.406], [3.883, 10.454, 12.92], [5.672, 6.67, 7.69], [6.789, 10.482, 5.785], [5.194, 10.15, 5.545], [1.576, 0.375, 8.875], [2.59, 9.308, 14.854], [5.534, 3.272, 6.452], [0.107, 9.257, 11.873], [0.074, 8.82, 5.75], [6.182, 8.06, 8.386], [6.534, 6.389, 6.359], [7.602, 4.289, 5.174], [2.514, 9.981, 5.843], [3.943, 3.288, 6.096], [3.228, 9.367, 9.726], [9.007, 8.393, 5.952], [5.314, 0.786, 12.891], [3.984, 0.674, 7.701], [2.973, 6.073, 6.264], [8.116, 2.613, 7.077], [3.692, 1.853, 5.341], [2.818, 3.584, 11.607], [1.709, 4.402, 9.378], [9.042, 3.619, 7.925], [3.614, 4.779, 5.442], [7.008, 1.477, 5.141], [5.983, 6.34, 11.148], [8.846, 6.849, 5.399], [3.803, 5.767, 10.424], [6.89, 4.239, 10.878], [8.65, 8.45, 7.55], [5.913, 5.393, 8.658], [3.208, 0.444, 9.091], [7.876, 1.612, 11.072], [8.175, 3.209, 10.936], [4.056, 2.696, 11.054], [5.44, 5.065, 10.191], [0.132, 7.838, 12.733], [4.794, 3.552, 9.94], [7.038, 2.917, 5.911], [7.729, 9.688, 9.805], [1.665, 5.462, 7.015], [5.014, 2.243, 12.269], [0.475, 6.02, 23.853], [6.127, 4.631, 19.03], [2.742, 4.304, 19.616], [8.115, 7.761, 21.844], [5.394, 0.765, 22.039], [4.515, 0.834, 18.308], [8.159, 2.509, 23.798], [5.515, 9.414, 16.389], [0.469, 2.52, 23.858], [5.525, 9.45, 18.459], [2.777, 7.767, 19.527], [0.004, 6.244, 18.4], [5.113, 5.98, 17.765], [0.468, 9.522, 23.859], [6.867, 4.26, 23.426], [7.962, 7.913, 19.746], [9.396, 9.523, 20.093], [10.298, 9.958, 16.127], [3.876, 6.272, 15.999], [9.071, 7.837, 18.062], [8.115, 4.258, 21.84], [8.159, 9.506, 23.804], [5.394, 4.265, 22.036], [1.617, 7.771, 23.43], [0.144, 0.768, 22.042], [3.072, 0.8, 19.724], [2.865, 7.776, 21.843], [4.121, 2.653, 20.195], [6.815, 9.604, 20.114], [8.115, 0.757, 21.846], [5.394, 7.768, 22.038], [9.296, 2.502, 20.242], [5.427, 2.703, 18.272], [0.142, 7.77, 22.043], [4.279, 2.516, 22.325], [6.865, 7.761, 23.428], [4.06, 9.42, 20.162], [1.386, 5.785, 11.621], [1.615, 0.77, 23.433], [8.164, 6.005, 23.799], [9.53, 2.515, 22.327], [6.86, 2.286, 19.664], [5.718, 2.514, 23.853], [2.91, 9.522, 23.803], [0.939, 2.977, 16.729], [1.804, 2.311, 19.381], [7.861, 4.121, 19.788], [0.1, 9.337, 18.169], [0.044, 2.795, 18.58], [9.01, 2.065, 15.282], [3.837, 6.053, 20.137], [8.142, 0.675, 19.641], [2.866, 4.268, 21.84], [2.916, 6.02, 23.794], [2.913, 2.523, 23.801], [9.532, 6.014, 22.326], [3.898, 4.081, 17.858], [7.249, 0.067, 17.935], [0.809, 7.712, 19.572], [9.528, 9.517, 22.33], [6.864, 0.76, 23.43], [6.288, 7.464, 18.755], [5.722, 6.014, 23.85], [4.282, 6.017, 22.321], [8.913, 6.019, 20.06], [0.144, 4.265, 22.042], [8.899, 4.025, 18.082], [0.882, 7.797, 17.024], [1.62, 4.268, 23.428], [4.278, 9.518, 22.328], [5.717, 9.513, 23.856], [2.865, 0.774, 21.846], [0.262, 1.359, 15.682], [9.166, 10.006, 11.926], [7.376, 0.453, 15.804], [1.976, 5.171, 16.159], [8.0, 5.883, 12.004], [10.036, 7.639, 15.347], [8.99, 3.914, 12.117], [6.598, 2.64, 16.708], [6.519, 5.625, 16.552], [10.165, 5.613, 16.439], [2.17, 5.931, 18.236], [4.114, 8.247, 15.627], [3.983, 8.022, 17.871], [9.857, 0.905, 18.21], [4.921, 8.066, 11.863], [8.062, 4.263, 16.03], [0.683, 4.546, 19.451], [7.356, 7.996, 12.426], [8.03, 8.831, 14.956], [1.886, 9.95, 18.837], [1.823, 1.267, 14.382]]}, "structure_after_r2SCAN": {"cell_angstrom": [10.5, 10.5, 29.0], "elements": "O O Si O O Si O O O O Si Si O Si O O Si Si Si O Si O O O Si Si O O O O Si Si O O O O Si O O O O O Si O Si Si O Si O O O O Si O O O O O O O O Si O Si Si Si O O Si O O O O O Hf O O O O O O Hf Hf Hf Hf O Hf Hf O O O O O O O Hf O Hf O O O O O O Hf O Hf Hf O O Hf O Hf O O O O O Hf Hf Hf O O Hf O O O Hf O O O Hf Hf O O Hf O O O O Hf Hf O O Zr O Dy Dy Dy Dy O O O O O Zr O O Dy Dy O O O O O", "tags": "100111001101111001110010100101000110100000010100001100010110011111110101211221212111122111112222212112211222112221221111111122221112212212112222111111111111111111111", "positions_angstrom": [[1.423, 6.288, 14.301], [4.109, 6.675, 7.27], [1.584, 4.051, 7.793], [6.271, 10.294, 11.785], [3.059, 7.624, 12.6], [2.471, 4.898, 10.711], [2.352, 7.379, 5.517], [8.678, 5.124, 7.41], [3.654, 1.32, 10.321], [8.875, 3.395, 9.484], [1.629, 8.667, 6.238], [1.674, 6.865, 12.819], [1.392, 10.153, 12.446], [1.655, 9.259, 9.245], [6.24, 0.892, 14.166], [1.655, 8.47, 7.864], [7.398, 9.168, 8.326], [2.481, 10.419, 13.652], [7.836, -0.017, 11.198], [8.013, 6.23, 14.133], [3.836, 0.393, 6.095], [2.869, 3.189, 7.325], [5.611, 7.821, 14.088], [0.127, 3.354, 7.629], [7.275, 7.736, 14.006], [7.943, 5.652, 6.046], [7.91, 9.407, 5.226], [0.563, 8.803, 10.329], [6.96, 10.434, 7.406], [3.992, 10.428, 12.954], [5.672, 6.67, 7.69], [6.789, 10.482, 5.785], [5.194, 10.15, 5.545], [1.597, 0.369, 8.899], [2.587, 9.272, 14.793], [5.534, 3.272, 6.452], [0.193, 9.261, 11.861], [0.074, 8.82, 5.75], [6.182, 8.06, 8.386], [6.534, 6.389, 6.359], [7.602, 4.289, 5.174], [2.514, 9.981, 5.843], [3.943, 3.288, 6.096], [3.267, 9.35, 9.698], [9.007, 8.393, 5.952], [5.407, 0.777, 12.861], [3.984, 0.674, 7.701], [2.973, 6.073, 6.264], [8.116, 2.613, 7.077], [3.692, 1.853, 5.341], [2.855, 3.563, 11.597], [1.717, 4.392, 9.377], [9.042, 3.619, 7.925], [3.614, 4.779, 5.442], [7.008, 1.477, 5.141], [6.028, 6.331, 11.126], [8.846, 6.849, 5.399], [3.843, 5.714, 10.41], [6.906, 4.204, 10.904], [8.65, 8.45, 7.55], [5.913, 5.393, 8.658], [3.231, 0.432, 9.1], [7.932, 1.588, 11.085], [8.204, 3.188, 10.945], [4.096, 2.676, 11.049], [5.469, 5.042, 10.194], [0.252, 7.866, 12.748], [4.842, 3.516, 9.93], [7.038, 2.917, 5.911], [7.786, 9.668, 9.795], [1.665, 5.462, 7.015], [5.053, 2.233, 12.268], [0.515, 6.057, 23.744], [6.179, 4.646, 18.938], [2.811, 4.327, 19.522], [8.155, 7.798, 21.735], [5.435, 0.803, 21.93], [4.584, 0.869, 18.21], [8.2, 2.547, 23.689], [5.559, 9.455, 16.288], [0.51, 2.557, 23.749], [5.585, 9.486, 18.353], [2.828, 7.804, 19.421], [0.08, 6.277, 18.311], [5.202, 6.011, 17.682], [0.508, 9.56, 23.75], [6.907, 4.298, 23.316], [8.029, 7.948, 19.635], [9.455, 9.563, 19.987], [10.311, 9.989, 16.03], [3.961, 6.283, 15.936], [9.15, 7.869, 17.96], [8.155, 4.296, 21.731], [8.2, 9.543, 23.695], [5.434, 4.303, 21.926], [1.657, 7.808, 23.321], [0.185, 0.805, 21.933], [3.14, 0.838, 19.617], [2.905, 7.814, 21.734], [4.178, 2.689, 20.088], [6.875, 9.64, 20.01], [8.155, 0.795, 21.737], [5.434, 7.806, 21.928], [9.35, 2.545, 20.135], [5.502, 2.73, 18.147], [0.183, 7.808, 21.934], [4.319, 2.554, 22.216], [6.906, 7.798, 23.319], [4.116, 9.458, 20.057], [1.443, 5.797, 11.604], [1.655, 0.808, 23.324], [8.204, 6.042, 23.69], [9.57, 2.552, 22.218], [6.926, 2.318, 19.536], [5.758, 2.551, 23.744], [2.951, 9.559, 23.694], [1.024, 3.02, 16.651], [1.859, 2.337, 19.291], [7.924, 4.157, 19.675], [0.164, 9.381, 18.081], [0.11, 2.836, 18.489], [9.103, 2.079, 15.204], [3.903, 6.084, 20.026], [8.196, 0.712, 19.536], [2.906, 4.306, 21.73], [2.956, 6.058, 23.685], [2.953, 2.561, 23.692], [9.572, 6.052, 22.217], [3.952, 4.108, 17.749], [7.321, 0.082, 17.84], [0.869, 7.755, 19.493], [9.568, 9.555, 22.221], [6.904, 0.798, 23.321], [6.36, 7.503, 18.647], [5.762, 6.052, 23.74], [4.323, 6.055, 22.212], [8.979, 6.051, 19.959], [0.184, 4.303, 21.932], [8.973, 4.067, 17.976], [0.989, 7.871, 16.962], [1.66, 4.305, 23.319], [4.318, 9.555, 22.219], [5.757, 9.551, 23.747], [2.906, 0.812, 21.737], [0.346, 1.387, 15.625], [9.242, 9.993, 11.914], [7.553, 0.411, 15.726], [2.087, 5.13, 16.101], [8.057, 5.883, 11.928], [10.178, 7.67, 15.288], [9.049, 3.921, 12.084], [6.689, 2.666, 16.604], [6.619, 5.652, 16.487], [10.27, 5.664, 16.358], [2.222, 5.973, 18.143], [4.158, 8.256, 15.569], [4.046, 8.052, 17.772], [9.926, 0.952, 18.099], [5.045, 8.092, 11.868], [8.143, 4.283, 15.911], [0.756, 4.575, 19.365], [7.433, 8.002, 12.405], [8.11, 8.745, 14.938], [1.955, 9.99, 18.724], [1.917, 1.266, 14.337]]}, "notes_on_the_results": {"known_limit": "Where our DFT code holds a lanthanide's 4f shell in the core, it uses pslibrary's PAW files with an added f projector. That projector was set by agreement with VASP, so a repeat in VASP isn't wholly independent. "}, "run_times": ["melt and quench of 2 cells with the learned potential PET-MAD, 64 runs (165 atoms): 3,005 to 5,240 s each on 4 vCPUs (AMD EPYC).", "r²SCAN relaxation in our DFT code, 128 runs (165 atoms): 149 to 958 s each on 16 vCPUs (AMD EPYC, Intel Xeon).", "HSE06 single point in our DFT code, 4 runs (165 atoms): 611 to 1,019 s each on 16 vCPUs (AMD EPYC, Intel Xeon)."]}